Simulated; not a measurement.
{"subject": "α-Ga₂O₃ with Ti on 6.25% of the Ga sites (2.6×10²¹ cm⁻³)", "series": ["Dopants on 6.25% of the Ga sites of α-Ga₂O₃ (2.6×10²¹ cm⁻³)", "Ti on Ga in α-Ga₂O₃"], "host": {"name": "α-Ga₂O₃", "space_group": "R-3c", "conventional_vectors_ang": {"a": [4.986, 0.0, 0.0], "b": [-2.493, 4.318, 0.0], "c": [0.0, 0.0, 13.444]}, "about": "Its lattice was relaxed beforehand in our DFT code, with r²SCAN.", "conduction_edge_at": "Γ", "valence_edge_at": "0.45 of the way from Γ to X"}, "cell": {"about": "One neutral dopant in a periodic cell with the undoped lattice, so the dopants form an ordered array, all of them substitutional, with no pairs, clusters or compensating defects. It doesn't show whether so much can be dissolved, or how much of it would be active in a real sample. In particular, one neutral dopant can't form a negative DX centre by taking another's electron.", "formula": "Ga15O24Ti", "nearest_dopants_apart_ang": 7.3, "vectors_ang": [[0.0, -5.757, -4.481], [-4.986, -2.878, 4.481], [-4.986, 2.878, -4.481]]}, "structure": {"method": "r²SCAN in VASP 6.6.1 (our patched build), on a k-mesh of 4×4×4, shifted off Γ, with our own optimiser. PBEsol first relaxed 6 starts with no symmetry in a cell of 80 atoms: the dopant on its site, with its neighbours moved out or in, with a bond broken in either of two ways, and shaken. r²SCAN then relaxed the lowest few there, each with the symmetry that it nearly had, and the best once more with no symmetry and a bond stretched. The lowest, and up to three others that might be lower at this concentration, were then relaxed in this cell. A form with less symmetry is taken only if it's lower by about 0.03 eV. In r²SCAN, a dopant whose valence differs from the replaced atom's began with a moment, and unless one is given lost it, or was lower without it. A hybrid's own relaxation, which wasn't run, might trap a carrier that this leaves free.", "site": "Ga site, beside 6 O", "point_group": "1", "keeps_the_site's_symmetry": false, "dopant's_move_ang": 0.04, "bonds_ang": ["O 1.933", "O 2.007", "O 2.024", "O 2.087", "O 2.088", "O 2.104"], "moment_bohr_magnetons": 1.0, "the_replaced_atom's_bonds_ang": ["O 1.927", "O 1.927", "O 1.927", "O 2.071", "O 2.071", "O 2.071"], "atoms_near_the_dopant_ang": ["Ti 0.000 0.000 0.000", "O 0.741 -1.557 -0.873", "O 0.989 1.519 -0.863", "O -1.812 0.166 -0.887", "O -0.786 1.329 1.403", "O 1.519 0.044 1.433", "O -0.795 -1.317 1.435", "Ga -0.023 0.018 2.840", "Ga -0.041 -2.874 0.585", "Ga 2.481 1.475 0.572", "Ga -2.525 1.469 0.559", "Ga 2.486 -1.419 -1.686", "O 3.215 0.147 -0.831", "O -1.535 -2.847 -0.838", "Ga -2.531 -1.416 -1.675", "Ga -0.028 2.914 -1.676", "O -1.756 2.776 -0.831", "O 1.710 -0.104 -3.086", "O -1.007 -1.417 -3.083", "O -0.777 1.595 -3.086", "Ga 2.471 -1.423 2.225", "Ga 2.455 1.472 -2.253"], "other_forms": [{"energy_over_it_eV": 0.19, "site": "Ga site, beside 6 O", "point_group": "3", "keeps_the_site's_symmetry": true, "dopant's_move_ang": 0.02, "bonds_ang": ["O 1.980", "O 1.980", "O 1.980", "O 2.089", "O 2.089", "O 2.089"], "moment_bohr_magnetons": 0.95}], "notes": ["Another site or form lies close, and the other methods might prefer it."]}, "lattice_strain": {"no_result": "The electrons didn't settle enough for the stress."}, "bands": {"method": "Each method is a self-consistent run in VASP 6.6.1 (our patched build) on the structure above, with a Gaussian smearing of 0.08 eV and no spin–orbit coupling. Our own script unfolds its orbitals by projecting them on the host's Bloch states. A doped cell's band edge is where most of the weight of the host's edge state has gone, so the dopant's own states may lie in the gap beyond it. Where the dopant splits degenerate states, an edge or valley is the mean of those that fold onto one k-point of the cell. Changes are from the same cell with no dopant, and an edge's own shift is against the mean potential at the cores of the host's atoms beyond the dopant's neighbours. A share on an atom is that of the weight within all the atoms' spheres. Carriers count as free where over half of their orbital (or 35%, if that gives a whole number of them) lies on the host's few states nearest the edge, or nearly all on its nearest dozen, and the edge itself holds some. Two filled orbitals that share one such state evenly count as one. The plane waves reach 430 eV, with the PAW files Ga_d_GW, O_GW and Ti_sv. The array folds host states near the conduction edge onto each other, and the dopant's self-consistent potential mixes them. The scattering potential is the root-mean-square matrix element between those that first become nearly level, about 1.91 eV from the edge and 0.86 Å⁻¹ apart, times the cell's volume. Where a second band is nearly level at the same wavevector, the mean includes the element with it too, which may be zero by symmetry. In the Born approximation the rate of scattering between them goes as its square. It isn't a mobility, and says nothing of scattering between other states. It's left out where the dopant mixes them strongly with further levels. Levels are from the doped cell's valence edge, and their ranges are over the k-points that were run. The dopant's own are the states with over a quarter of their weight on it, within the energies that were looked at.", "known_error": "Which of a dopant's carriers are bound, and its own levels, weren't checked against measurements, and one dopant in a cell can't be a mixture of charge states. Mo on 6.25% of In₂O₃'s In sites has no free electrons here in HSE06, though measured Mo-doped films have 2 to 5×10²⁰ cm⁻³. In our tests on F in ZnO and Al in Si, a cutoff of 620 eV with finer grids moved the meta-GGAs' change of gap, Fermi level and mass by at most 1%. For Al in 54 atoms of Si, a finer k-mesh moved HSE06's by 3%, 1% and under 1%. The array's shape matters. For 147 dopants in two shapes of cell, scaled to one concentration, r²SCAN's change of gap differed by a median of 0.012 eV (28% of it), and for one in ten by over 0.04 eV, or more than its own size. ", "HSE06, a screened hybrid": {"k_mesh": "3×3×3, through Γ", "spin": "It was started with a moment, and the array's moments are all parallel. An edge's level is the two spins' mean.", "outcome": "It gives no free carriers.", "moment_bohr_magnetons": {"cell": 1.0, "in_the_dopant's_sphere": 0.89, "in_its_neighbours'": -0.01}, "undoped_gap_eV": 4.616, "gap_change_eV": 0.258, "conduction_edge": {"shift_eV": 0.214, "weight_kept_percent": 95, "on_the_dopant_percent": 0.7, "minority_spin_over_majority_eV": 0.011}, "valence_edge": {"shift_eV": -0.045, "weight_kept_percent": 95, "on_the_dopant_percent": 0.3, "minority_spin_over_majority_eV": 0.008}, "gap_between_the_cell's_filled_and_empty_bands_at_the_k_points_run_eV": 1.578, "impurity_bands_in_the_gap": [{"spin": "majority", "mean_eV": 3.28, "range_eV": [3.26, 3.29], "filled_percent": 100, "on_the_dopant_percent": 86, "on_its_neighbours_percent": 8, "can_hold_electrons": 1}], "dopant's_own_levels": [{"shell": "d", "lies": "in the gap", "spin": "majority", "mean_eV": 3.28, "range_eV": [3.26, 3.29], "filled_percent": 100, "on_the_dopant_percent": 86}, {"shell": "d", "lies": "in the conduction band", "spin": "majority", "mean_eV": 6.37, "range_eV": [6.25, 6.56], "filled_percent": 0, "on_the_dopant_percent": 78}, {"shell": "d", "lies": "in the conduction band", "spin": "minority", "mean_eV": 6.87, "range_eV": [6.63, 7.04], "filled_percent": 0, "on_the_dopant_percent": 80}, {"shell": "d", "lies": "in the conduction band", "spin": "minority", "mean_eV": 7.88, "range_eV": [7.64, 8.53], "filled_percent": 0, "on_the_dopant_percent": 57}], "energies_looked_at_eV": [-1.2, 8.4], "notes": ["The cell's own gap is narrower than that between these edges, since other states lie between them."]}, "r²SCAN, a meta-GGA": {"k_mesh": "4×4×4, shifted off Γ", "spin": "It was started with a moment, and the array's moments are all parallel. An edge's level is the two spins' mean.", "outcome": "It gives no free carriers.", "moment_bohr_magnetons": {"cell": 1.0, "in_the_dopant's_sphere": 0.87, "in_its_neighbours'": -0.01}, "undoped_gap_eV": 3.513, "gap_change_eV": 0.259, "conduction_edge": {"shift_eV": 0.216, "weight_kept_percent": 94, "on_the_dopant_percent": 0.8, "minority_spin_over_majority_eV": 0.013}, "valence_edge": {"shift_eV": -0.043, "weight_kept_percent": 95, "on_the_dopant_percent": 0.4, "minority_spin_over_majority_eV": 0.006}, "gap_between_the_cell's_filled_and_empty_bands_at_the_k_points_run_eV": -0.079, "scattering_potential_for_electrons_eV_ang3": 24.0, "dopant's_own_levels": [{"shell": "d", "lies": "in the conduction band", "spin": "majority", "mean_eV": 3.84, "range_eV": [3.83, 3.86], "filled_percent": 100, "on_the_dopant_percent": 87}, {"shell": "d", "lies": "in the conduction band", "spin": "majority", "mean_eV": 4.8, "range_eV": [4.7, 5.08], "filled_percent": 0, "on_the_dopant_percent": 84}, {"shell": "d", "lies": "in the conduction band", "spin": "minority", "mean_eV": 5.38, "range_eV": [5.29, 5.67], "filled_percent": 0, "on_the_dopant_percent": 82}, {"shell": "d", "lies": "in the conduction band", "spin": "minority", "mean_eV": 6.83, "range_eV": [6.24, 8.27], "filled_percent": 0, "on_the_dopant_percent": 51}, {"shell": "d", "lies": "in the conduction band", "spin": "majority", "mean_eV": 6.87, "range_eV": [6.35, 7.89], "filled_percent": 0, "on_the_dopant_percent": 45}], "energies_looked_at_eV": [-1.2, 7.3], "notes": ["The cell's own gap is negative, as its filled and empty bands overlap."]}, "TASK, a meta-GGA made for band gaps": {"k_mesh": "4×4×4, shifted off Γ", "spin": "It was started with a moment, and the array's moments are all parallel. An edge's level is the two spins' mean.", "outcome": "It gives no free carriers.", "moment_bohr_magnetons": {"cell": 1.0, "in_the_dopant's_sphere": 0.94, "in_its_neighbours'": -0.08}, "undoped_gap_eV": 4.581, "gap_change_eV": 0.256, "conduction_edge": {"shift_eV": 0.212, "weight_kept_percent": 94, "on_the_dopant_percent": 0.7, "minority_spin_over_majority_eV": 0.031}, "valence_edge": {"shift_eV": -0.044, "weight_kept_percent": 95, "on_the_dopant_percent": 0.4, "minority_spin_over_majority_eV": -0.001}, "gap_between_the_cell's_filled_and_empty_bands_at_the_k_points_run_eV": 0.551, "scattering_potential_for_electrons_eV_ang3": 26.0, "impurity_bands_in_the_gap": [{"spin": "majority", "mean_eV": 4.26, "range_eV": [4.25, 4.27], "filled_percent": 100, "on_the_dopant_percent": 88, "on_its_neighbours_percent": 6, "can_hold_electrons": 1}], "dopant's_own_levels": [{"shell": "d", "lies": "in the gap", "spin": "majority", "mean_eV": 4.26, "range_eV": [4.25, 4.27], "filled_percent": 100, "on_the_dopant_percent": 88}, {"shell": "d", "lies": "in the conduction band", "spin": "majority", "mean_eV": 5.19, "range_eV": [5.09, 5.33], "filled_percent": 0, "on_the_dopant_percent": 86}, {"shell": "d", "lies": "in the conduction band", "spin": "minority", "mean_eV": 6.15, "range_eV": [5.99, 6.3], "filled_percent": 0, "on_the_dopant_percent": 79}, {"shell": "d", "lies": "in the conduction band", "spin": "majority", "mean_eV": 7.34, "range_eV": [6.92, 7.95], "filled_percent": 0, "on_the_dopant_percent": 55}, {"shell": "d", "lies": "in the conduction band", "spin": "minority", "mean_eV": 7.55, "range_eV": [7.01, 8.4], "filled_percent": 0, "on_the_dopant_percent": 61}], "energies_looked_at_eV": [-1.2, 8.3], "notes": ["The cell's own gap is narrower than that between these edges, since other states lie between them."]}, "LAK, a meta-GGA made for gaps and bonding": {"k_mesh": "4×4×4, shifted off Γ", "spin": "It was started with a moment, and the array's moments are all parallel. An edge's level is the two spins' mean.", "outcome": "It gives no free carriers.", "moment_bohr_magnetons": {"cell": 1.0, "in_the_dopant's_sphere": 0.88, "in_its_neighbours'": -0.01}, "undoped_gap_eV": 3.833, "gap_change_eV": 0.258, "conduction_edge": {"shift_eV": 0.215, "weight_kept_percent": 94, "on_the_dopant_percent": 0.8, "minority_spin_over_majority_eV": 0.015}, "valence_edge": {"shift_eV": -0.042, "weight_kept_percent": 95, "on_the_dopant_percent": 0.4, "minority_spin_over_majority_eV": 0.006}, "gap_between_the_cell's_filled_and_empty_bands_at_the_k_points_run_eV": 0.203, "scattering_potential_for_electrons_eV_ang3": 24.0, "impurity_bands_in_the_gap": [{"spin": "majority", "mean_eV": 3.87, "range_eV": [3.86, 3.88], "filled_percent": 100, "on_the_dopant_percent": 88, "on_its_neighbours_percent": 6, "can_hold_electrons": 1}], "dopant's_own_levels": [{"shell": "d", "lies": "in the gap", "spin": "majority", "mean_eV": 3.87, "range_eV": [3.86, 3.88], "filled_percent": 100, "on_the_dopant_percent": 88}, {"shell": "d", "lies": "in the conduction band", "spin": "majority", "mean_eV": 5.0, "range_eV": [4.92, 5.09], "filled_percent": 0, "on_the_dopant_percent": 87}, {"shell": "d", "lies": "in the conduction band", "spin": "minority", "mean_eV": 5.62, "range_eV": [5.42, 5.73], "filled_percent": 0, "on_the_dopant_percent": 83}, {"shell": "d", "lies": "in the conduction band", "spin": "minority", "mean_eV": 6.62, "range_eV": [6.45, 6.81], "filled_percent": 0, "on_the_dopant_percent": 68}, {"shell": "d", "lies": "in the conduction band", "spin": "majority", "mean_eV": 7.14, "range_eV": [6.61, 8.21], "filled_percent": 0, "on_the_dopant_percent": 46}], "energies_looked_at_eV": [-1.1, 7.6], "notes": ["The cell's own gap is narrower than that between these edges, since other states lie between them."]}, "agreement": "The methods agree on the number of free carriers. At the undoped lattice the gap widens in HSE06, r²SCAN, TASK and LAK."}, "run_times": ["PBEsol relaxation of a doped cell in VASP, 6 runs (80 atoms): 283 to 1,175 s each on 16 vCPUs (AMD EPYC, Intel Xeon).", "r²SCAN relaxation of a doped cell in VASP, 8 runs (40 to 80 atoms): 839 to 9,640 s each on 32 vCPUs (AMD EPYC, Intel Xeon).", "r²SCAN bands of the doped cell in VASP (40 atoms): 1,368 s on 32 vCPUs (Intel Xeon).", "r²SCAN bands of the undoped cell in VASP (40 atoms): 234 s on 32 vCPUs (AMD EPYC).", "TASK bands of the doped cell in VASP (40 atoms): 1,526 s on 32 vCPUs (AMD EPYC).", "TASK bands of the undoped cell in VASP (40 atoms): 260 s on 32 vCPUs (AMD EPYC).", "LAK bands of the doped cell in VASP (40 atoms): 797 s on 32 vCPUs (AMD EPYC).", "LAK bands of the undoped cell in VASP (40 atoms): 275 s on 32 vCPUs (AMD EPYC).", "HSE06 bands of the doped cell in VASP (40 atoms): 13,725 s on 32 vCPUs (Intel Xeon).", "HSE06 bands of the undoped cell in VASP (40 atoms): 5,121 s on 32 vCPUs (AMD EPYC).", "a cell's stress in VASP, with no result, 2 runs: 1,404 to 2,524 s each on 32 vCPUs (AMD EPYC, Intel Xeon).", "r²SCAN stress of the undoped cell in VASP (40 atoms): 175 s on 32 vCPUs (AMD EPYC)."]}